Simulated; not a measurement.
{"step": "Rh(EtCp)(chd)* → Rh(cyclo[CH2CHCHCHCHCH])(EtCp)* + H*", "covered_by": "(EtCp)*, 2 in the cell, or 1.1 a nm²", "abbreviations": {"EtCp": "ethylcyclopentadienyl, C7H9", "chd": "1,3-cyclohexadiene, C6H8"}, "face": "Rh(211)", "about": "Part of a network of reactions for the thermal atomic layer deposition of Rh on itself. The slab was cut from the crystal at rev-vdW-DF2's lattice (a = 3.811 Å), and is 8.4 Å thick, with its lowest 50% of atoms held. It has (111) terraces three atoms wide, between (100) steps. In rev-vdW-DF2's tests of this slab with Cl, CO and an adatom, a finer k-mesh than the energies' moved an energy of adsorption by up to 0.02 eV (1.3%), a wider cell (where the site was the same) by 0.006 eV (0.4%), and more held layers by 0.03 eV (1.7%), where the percentages are of those energies' mean size. The clean slab has no moment in rev-vdW-DF2, but r²SCAN+rVV10 has a magnetic state that is 2 meV an atom lower, which isn't used.", "method": "Plane-wave PAW DFT in our DFT code. rev-vdW-DF2 made the structures and vibrations, from starts that learned potentials proposed, and r²SCAN+rVV10, optB88-vdW and RPBE are single points on those structures. optB88-vdW is close kin to rev-vdW-DF2, so their agreement shows little. RPBE has no dispersion, so it binds large fragments too weakly, to the slab and to each other. A star marks what is adsorbed. Energies are electronic, with no zero-point energy unless they say so. PET-MAD ran with D3 dispersion. The slab is Rh120, with its lowest 60 atoms held, in a cell of 1.78 nm² by 27.5 Å, with a dipole correction. Its k-mesh is 2×2 shifted for structures and 2×2 shifted for energies, which are extrapolated from a Gaussian smearing of 0.2 eV. Each energy had a search for lower electronic states. rev-vdW-DF2's also tested for a magnet, and the other methods have spin only where it found one. In a bond or a structure the slab's atoms are marked (s) and the layer's (l), and z is from the slab's highest atom under the layer alone. Atoms count as bonded within 1.22 times the sum of their covalent radii plus 0.1 Å, and hollows of different stacking aren't told apart. Wavenumbers are with the slab held still, so by the reduced mass the stretch of a bond to one of its atoms is too low, by up to about half where that atom is much the lighter. The layer is held still too, so the stretch of a heavy atom's bond to one of its light atoms can be several times too low. The layer's copies are spectators, and whatever the equation names is added to them. Every structure has that same count, which stay whole on the slab but are arranged anew, and its energy is taken against the layer alone, as its own search arranged it, which needn't be the lowest way. What is added can squeeze the spectators into the rest of a small cell, which can cost more than on a wide face at this coverage. Only a metal atom that is added, bare or in a complex, may bond to spectators, and not if one of its ligands is their like. Any other bond to one counts as another species, and so as another step. Whether such a layer would form, or last at a process's temperature, isn't tested here. Each reactant and product is at its lowest found, in a cell of its own with the whole layer. But Rh(EtCp)(chd)* was sought by landing the free molecule, so a lower form may lie behind a barrier. A path may pass through such a form, and the values still count from the given one.", "the_layer_alone_in_rev-vdW-DF2": {"copies_by_their_bonds": {"C to 1 Rh (×5)": 2}}, "search": "The learned potential PET-MAD began 18 scans and 40 guesses with the bonds half made, tried tops in 80 further arrangements of the spectators, and refined the lowest. DFT tried 2 of its lowest paths, and a lower one may exist. Moves between sites, of the spectators too, are taken to be faster than the step.", "known_errors": ["Against 15 barriers of small molecules on Ru, Rh, Ir and NiAl, derived from measurements (three are those of functionals that match molecular beams, one of them RPBE), the mean absolute error was 0.41 eV (46% of the mean size) in rev-vdW-DF2, 0.50 (55%) in r²SCAN+rVV10, 0.35 (39%) in optB88-vdW and 0.16 (18%) in RPBE. On average rev-vdW-DF2 put the 7 from the gas 0.56 eV (77%) too low, the 5 splittings on the surface 0.29 eV (31%) too low and the 3 recombinations 0.28 eV (22%) too high. In rev-vdW-DF2, 29 differences between them of over 0.2 eV (0.87 on average) were 58% off, and 86% had the right sign. So rev-vdW-DF2 missed our pass mark (0.2 eV and 25%, with differences under 50% off and 85% right in sign). RPBE met it. Trends between faces are barely tested. No measured case had a halogen, a precursor or a large ligand, or was on Mo or a silicide.", "In all 26 whole reactions that were checked against tabulated enthalpies (of metal halides, carbonyls and RuO₄), all four methods put the way from the gaseous precursor to the film too far uphill, by a mean 1.6 to 1.9 eV a molecule (47% to 57% of the mean size). Their spread doesn't show this error, and how it's shared among the steps is unknown.", "That check is of clean faces. Among spectators only two values were checked, water's binding among O on Ru and CO's barrier to burning among O on Rh (with 0.44 of a layer, against the measured 0.5), and the mean absolute error was 0.18 eV (20% of the mean size) in rev-vdW-DF2, 0.33 (37%) in r²SCAN+rVV10, 0.18 (21%) in optB88-vdW and 0.27 (30%) in RPBE. These are too few for a pass.", "A lower arrangement may exist. A fragment that is no step's reactant has seldom had such a start.", "Of 161 random states and tops on covered faces, a search twice as long from another seed found one lower by over 0.1 eV for 29 (18%), by 1.12 eV at most, and only a higher one for 25. It found one for 1 of the 2 that had none.", "In 14 random cases with no spin in the narrower cells, VASP's r²SCAN+rVV10 gave the saddles' heights over their two ends within 0.008 eV of this program's on average (1.0% of their mean size), and 0.04 eV at worst."], "outcome": "The top is a saddle that was converged on DFT's forces, with a negative curvature along its mode. DFT relaxations from its two sides gave the structures before and after it. Those could stop at 0.05 eV/Å, so either may be a shelf and no true minimum.", "top_above_the_reactants_eV": {"covered": {"rev-vdW-DF2": 0.57, "r²SCAN+rVV10": 0.59, "optB88-vdW": 0.66, "RPBE": 0.53, "range": "0.13 eV, 22% of their mean size (0.09 eV without RPBE)"}, "clean": {"rev-vdW-DF2": 0.55, "r²SCAN+rVV10": 0.56, "optB88-vdW": 0.63, "RPBE": 0.62}}, "top_above_the_free_molecule_eV": {"covered": {"rev-vdW-DF2": -2.66, "r²SCAN+rVV10": -3.23, "optB88-vdW": -2.56, "RPBE": 0.69, "range": "3.92 eV, 172% of their mean size (0.67 eV without RPBE)", "signs": "differ, but only by RPBE's"}, "clean": {"rev-vdW-DF2": -3.08, "r²SCAN+rVV10": -3.68, "optB88-vdW": -2.93, "RPBE": 0.18}}, "rise_of_the_top_from_the_clean_face_eV": {"rev-vdW-DF2": 0.42, "r²SCAN+rVV10": 0.45, "optB88-vdW": 0.37, "RPBE": 0.51, "range": "0.14 eV, 32% of their mean size (0.08 eV without RPBE)", "signs": "agree"}, "entrance": "PET-MAD pressed the molecule through the layer onto the slab and lifted it off in several ways, and DFT relaxed only the highest point of the lowest one or two, with the height of its centre held and springs that keep its bonds from stretching far, which can raise it. A point whose layer then moved by over 0.8 Å is passed over, so the easiest way in may be lower. It lay 5.0 Å from the slab, and at -0.25 eV against the free molecule in rev-vdW-DF2. So no clear barrier over the gas was seen, but the potential may hide one further in. The layer moved by up to 0.3 Å in that relaxation, so a point further in may lie higher.", "rates": {"about": "By transition-state theory, at kT/h over the highest in free energy of the top and the two sides, with no tunnelling, diffusion or count of equivalent paths. Where two fragments meet, a constant is per site, and is to be multiplied by both coverages. The adsorbate's atoms vibrate harmonically on a rigid slab, with imaginary modes and those under 50 cm⁻¹ raised to that, which understates the entropy of what is loosely bound. They leave out the layer's own vibrations and the entropy of its arrangements. The products apart have no energy here, so no rise to them is counted.", "°C": [200, 300, 400], "forward": {"rev-vdW-DF2_zero_point_change_to_the_top_eV": -0.17, "rev-vdW-DF2_prefactor_over_the_top_at_300_°C_per_s": "1.6e+13", "log10_rate_constant_per_s": {"rev-vdW-DF2": [8.8, 9.6, 10.2], "r²SCAN+rVV10": [8.6, 9.4, 10.1], "optB88-vdW": [7.8, 8.8, 9.6], "RPBE": [9.3, 10.1, 10.6], "range": [1.5, 1.3, 1.0], "range_without_RPBE": [1.0, 0.8, 0.6]}}, "from_the_gas": {"about": "Of an ideal gas that is trapped at every collision, and then either leaves or takes this step, on 15 sites a nm². It assumes a free way to where the path begins, which may be a ready hole in the layer, so the real chance may be orders of magnitude lower.", "collisions_per_site_and_s_at_10_Pa": [4900.0, 4400.0, 4100.0], "log10_chance_per_collision_if_the_way_in_is_free": {"rev-vdW-DF2": [0.0, 0.0, 0.0], "r²SCAN+rVV10": [0.0, 0.0, 0.0], "optB88-vdW": [0.0, 0.0, 0.0], "RPBE": [-10.8, -9.9, -9.2], "range": [10.8, 9.9, 9.2], "range_without_RPBE": [0.0, 0.0, 0.0]}}}, "in_rev-vdW-DF2": {"apart": {"Rh(EtCp)(chd)*": "Rh to 5 Rh; C to 1 Rh (×4); C to 2 Rh; H to 1 Rh"}, "along_the_path": {"before": {"eV_against_the_top_on_the_structures_mesh": -0.56, "parting_C27–H28_Å": 1.13, "bonded": "Rh to 5 Rh; C to 1 Rh (×4); C to 2 Rh"}, "top": {"eV_against_the_top_on_the_structures_mesh": 0.0, "parting_C27–H28_Å": 1.51, "bonded": "Rh to 5 Rh; C to 1 Rh (×5); C to 2 Rh; H to 2 Rh"}, "after": {"eV_against_the_top_on_the_structures_mesh": -0.65, "parting_C27–H28_Å": 2.66, "bonded": "Rh to 5 Rh; C to 1 Rh (×5); C to 2 Rh; H to 2 Rh"}}, "at_the_top": {"bonds_to_the_slab_Å": {"Rh1–Rh(s)": [2.62, 2.67, 2.7, 2.73, 2.86], "C9–Rh(s)": [2.15], "C10–Rh(s)": [2.14, 2.41], "C18–Rh(s)": [2.15], "C20–Rh(s)": [2.34], "C22–Rh(s)": [2.12], "C27–Rh(s)": [2.35], "H28–Rh(s)": [1.7, 1.96]}, "own_bonds_Å": {"C2–C6": 1.53, "C6–C9": 1.51, "C9–C10": 1.47, "Rh1–C12": 2.36, "C10–C12": 1.48, "Rh1–C14": 2.13, "C12–C14": 1.42, "Rh1–C16": 2.34, "C9–C16": 1.48, "C14–C16": 1.44, "C18–C20": 1.43, "C20–C22": 1.45, "C22–C24": 1.52, "C24–C27": 1.54, "Rh1–C30": 2.3, "C18–C30": 1.47, "C27–C30": 1.52}, "bader_charge_e": -0.38, "bader_charges_e": {"Rh1": 0.21, "C2": 0.02, "C6": 0.07, "C9": -0.06, "C10": -0.15, "C12": -0.07, "C14": -0.09, "C16": -0.1, "C18": -0.07, "C20": -0.11, "C22": -0.09, "C24": 0.05, "C27": -0.09, "C30": -0.09}, "work_function_eV": {"the_layer_alone": 4.28, "with_it": 3.79}, "wavenumbers_cm-1": "850i 54 65 82 99 106 116 146 153 154 171 188 205 216 228 255 275 293 312 379 394 404 436 493 524 531 541 546 576 653 730 738 757 768 772 790 808 810 841 858 864 867 895 906 945 955 958 967 996 1030 1033 1035 1041 1066 1088 1102 1126 1153 1168 1196 1213 1246 1261 1295 1301 1309 1312 1347 1351 1364 1366 1368 1404 1406 1419 1430 1612 2629 2789 2851 2865 2893 2920 2927 2928 2940 2959 2979 2995 3012 3091 3105 3131", "to_the_nearest_spectators_Å": ["H21–H(l) 2.00", "H19–H(l) 2.33"], "structure_Å": "Rh1 0.00 0.00 0.85; C2 -4.53 -0.88 2.74; H3 -5.49 -0.94 3.27; H4 -4.70 -1.21 1.69; H5 -3.84 -1.61 3.20; C6 -3.97 0.54 2.78; H7 -4.67 1.22 2.26; H8 -3.92 0.88 3.83; C9 -2.59 0.72 2.18; C10 -2.08 2.00 1.69; H11 -2.66 2.94 1.93; C12 -0.62 2.00 1.94; H13 0.01 2.86 1.76; C14 -0.30 0.88 2.76; H15 0.58 0.79 3.40; C16 -1.42 -0.01 2.71; H17 -1.51 -0.94 3.28; C18 1.74 -2.44 1.31; H19 0.75 -2.92 1.29; C20 2.86 -3.33 1.43; H21 2.61 -4.40 1.40; C22 4.15 -2.91 1.94; H23 4.71 -3.69 2.48; C24 4.17 -1.57 2.64; H25 5.19 -1.15 2.69; H26 3.86 -1.74 3.70; C27 3.19 -0.54 2.04; H28 3.72 0.55 1.14; H29 3.15 0.33 2.72; C30 1.78 -1.07 1.84; H31 1.25 -1.03 2.82; Rh(s) -0.33 1.21 -1.50; Rh(s) 0.19 -1.45 -1.42; Rh(s) 2.04 0.34 -0.77; Rh(s) -2.50 0.72 0.03; Rh(s) -1.97 -1.88 -0.03; Rh(s) -3.05 3.38 -0.03; Rh(s) 2.55 -2.37 -0.68; Rh(s) 5.03 -3.15 0.02; Rh(s) 4.37 -0.55 0.02; Rh(s) 3.93 2.08 -0.07; H(l) 4.01 -5.56 2.25; H(l) -0.61 -4.30 2.58"}}, "notes": ["In RPBE the reactant lies above the free molecule at this structure, so barriers and rates from that state mean little there."], "doubts": ["Some of these results are doubtful; see the notes after them."], "notes_on_the_results": {"doubts": ["Rh(EtCp)(chd)* has a ring that lies on the surface, and holds its Rh by only one carbon, so it's well on the way to splitting.", "Rh(EtCp)(chd)* on the clean face has a ring that lies on the slab, and holds its Rh by only one carbon, so it's well on the way to splitting."]}, "run_times": ["a search for a fragment's layers with the learned potential PET-MAD (280 atoms): 9,642 s on 16 vCPUs (AMD EPYC).", "anneals by molecular dynamics, and relaxations with a learned potential, and not DFT (152 atoms): 129 s on one shared H100.", "relaxations with a learned potential, and not DFT (152 atoms): 2 s on one shared H100.", "rev-vdW-DF2 relaxation of a slab in our DFT code, 4 runs (152 atoms): 391 to 1,142 s each on 16 vCPUs (AMD EPYC).", "rev-vdW-DF2 single point on a slab in our DFT code, with a search for lower electronic states, 4 runs (152 to 183 atoms): 90 to 1,671 s each on 16 vCPUs (AMD EPYC, Intel Xeon).", "a search for a fragment's poses with the learned potential PET-MAD (151 atoms): 2,870 s on 16 vCPUs (Intel Xeon).", "a search for a step's saddles with the learned potential PET-MAD, 2 runs (151 to 183 atoms): 2,273 to 3,382 s each on 16 vCPUs (AMD EPYC, Intel Xeon).", "a search for a fragment's poses among spectators with the learned potential PET-MAD (183 atoms): 2,744 s on 16 vCPUs (AMD EPYC).", "rev-vdW-DF2 search for a saddle and its ends in our DFT code, with the learned potential PET-MAD choosing the steps (183 atoms): 2,319 s on 16 vCPUs (AMD EPYC).", "r²SCAN+rVV10 single point on a slab in our DFT code, with a search for lower electronic states, 2 runs (152 to 183 atoms): 420 to 496 s each on 16 vCPUs (AMD EPYC, Intel Xeon).", "optB88-vdW single point on a slab in our DFT code, with a search for lower electronic states, 2 runs (152 to 183 atoms): 119 to 181 s each on 16 vCPUs (AMD EPYC).", "RPBE single point on a slab in our DFT code, with a search for lower electronic states, 2 runs (152 to 183 atoms): 104 to 256 s each on 16 vCPUs (AMD EPYC, Intel Xeon).", "rev-vdW-DF2 force constants of an adsorbate by finite differences in our DFT code, 6 runs (183 atoms): 1,581 to 3,157 s each on 16 vCPUs (AMD EPYC, Intel Xeon)."]}